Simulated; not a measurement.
{"formula": "K5AmTaP4", "space_group": "Cc", "property": "electric field gradients and quadrupole couplings", "method": {"name": "r²SCAN+rVV10", "program": "dft", "known_error": "In our tests on 74 crystals, none a known magnet or with a U, 83 quadrupole couplings lay typically 10% from the measured ones, but small ones can be far off, and in four salts with nearly degenerate d orbitals Fe's Mössbauer splittings were mostly 1.6 to 3 times too large."}, "notes": ["The gradients are for atoms at rest. Vzz is the tensor's principal value of largest size. A coupling is the size of eQVzz/h, for the isotope's tabulated quadrupole moment Q (Stone, IAEA, INDC(NDS)-0833, 2021). A site's number counts its element's sites in the structure's order.", "Spin–orbit coupling is left out, which can move the gradients at and beside Am and Ta. In our tests it moved some heavy elements' by next to nothing, and Bi's in Bi₂Se₃ by over half.", "The gradients are those of the magnetic state, whose order, uneven filling of the orbitals or slight distortion can give a site a gradient or an asymmetry that the structure's symmetry forbids. Where it makes a site's atoms differ, the largest is given. An NQR line leaves out the hyperfine field of that order, which would split it.", "The remaining notes are on the crystal's structure and ground state.", "Nearly all the compounds of Am from which the hull is built are copies of like elements' compounds, so a missing competing phase is likelier than usual.", "A partly filled 5f shell has several states in r²SCAN, and a calculation can end in one that is up to 0.1 eV per atom above the lowest, with another gap and another ranking of the magnetic orders. In our tests against measurement, r²SCAN bound trivalent americium too weakly, by about 0.8 eV for each Am atom, and tetravalent by 0.4. So it can make americium divalent where it really isn't.", "The ground state's moments on americium are the spins alone, without the orbital moments that spin–orbit coupling brings. In trivalent americium, the usual kind, the orbital moment cancels the spin, so americium may really have no moment.", "The ground state's two gaps alone don't show whether spin–orbit coupling has inverted the bands.", "With spin–orbit coupling a gap in r²SCAN+rVV10 is usually too narrow, unless the bands are inverted, so it needn't be nearer the real one than the gap without.", "r²SCAN+rVV10 can choose the wrong magnetic order, or give one to a crystal that really has none."], "caution": "Some of these results are doubtful; see the notes after them.", "structure": {"cell": {"a": 9.989, "b": 17.496, "c": 7.543, "beta": 94.24}, "sites": [["K", "4a", 0, 0.0283, 0], ["K", "4a", 0.0063, 0.361, 0.3144], ["K", "4a", 0.2294, 0.4284, 0.7629], ["K", "4a", 0.2949, 0.0673, 0.3473], ["K", "4a", 0.296, 0.2649, 0.5012], ["Am", "4a", 0.2003, 0.2344, 0.0137], ["Ta", "4a", 0.0026, 0.1704, 0.6045], ["P", "4a", 0.0249, 0.1734, 0.2892], ["P", "4a", 0.1966, 0.1089, 0.745], ["P", "4a", 0.2964, 0.3911, 0.1706], ["P", "4a", 0.4972, 0.2015, 0.2182]], "relaxed_in": "r²SCAN+rVV10", "starting_structure": "a guess, made by putting other elements into another crystal's structure, with its cell estimated from like compounds, by learned potentials and a fit to DFT's volumes"}, "values": {"sites": {"K1": {"Vzz_1e21_V_per_m2": -2.92, "asymmetry": 0.23, "Vzz_axis": "at 33° to its shortest bond (to P)", "isotope": "39K", "quadrupole_coupling_size_MHz": 4.26, "highest_NQR_line_MHz": 2.15}, "K2": {"Vzz_1e21_V_per_m2": -2.64, "asymmetry": 0.76, "Vzz_axis": "towards a neighbouring P", "isotope": "39K", "quadrupole_coupling_size_MHz": 3.85, "highest_NQR_line_MHz": 2.1}, "K3": {"Vzz_1e21_V_per_m2": 2.14, "asymmetry": 0.99, "isotope": "39K", "quadrupole_coupling_size_MHz": 3.12, "highest_NQR_line_MHz": 1.8}, "K4": {"Vzz_1e21_V_per_m2": 1.63, "asymmetry": 0.67, "Vzz_axis": "at 33° to its shortest bond (to P)", "isotope": "39K", "quadrupole_coupling_size_MHz": 2.38, "highest_NQR_line_MHz": 1.27}, "K5": {"Vzz_1e21_V_per_m2": 2.44, "asymmetry": 0.8, "Vzz_axis": "at 85° to its shortest bond (to P)", "isotope": "39K", "quadrupole_coupling_size_MHz": 3.56, "highest_NQR_line_MHz": 1.96}, "Am": {"Vzz_1e21_V_per_m2": null}, "Ta": {"Vzz_1e21_V_per_m2": 5.0, "asymmetry": 0.99, "isotope": "181Ta", "quadrupole_coupling_size_MHz": 383, "highest_NQR_line_MHz": 73.6}, "P1": {"Vzz_1e21_V_per_m2": -3.37, "asymmetry": 0.38}, "P2": {"Vzz_1e21_V_per_m2": -2.22, "asymmetry": 0.08}, "P3": {"Vzz_1e21_V_per_m2": -2.23, "asymmetry": 0.4}, "P4": {"Vzz_1e21_V_per_m2": -2.48, "asymmetry": 0.38}}}, "ground_state": {"method": "r²SCAN+rVV10", "program": "dft", "energy_above_hull_meV_per_atom": 28, "magnetic_order": "ferromagnetic", "kind_of_order_is_decided_in_this_method": false}, "notes_on_the_results": {"notes": ["In 10²¹ V/m², Vzz comes out as −29.5 (asymmetry 0.43) at Am. That isn't given as a value, since the f shell may be partly filled, and this calculation can't be relied on for which of its orbitals are filled.", "Where the asymmetry is near 1, Vzz's sign and axis say little.", "The remaining notes are on the crystal's structure and ground state.", "The magnetic order is undecided, since the lowest states are too close to rank with confidence.", "In r²SCAN+rVV10, a gap as narrow as this crystal's is often half the real one, or less."]}, "run_times": {"this_property": ["r²SCAN+rVV10 single point with electric field gradients (22 atoms, 72 k-points, spin-polarised): 2.4 min on 16 vCPUs (Intel Xeon)."]}}